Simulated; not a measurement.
{"formula": "Mn5Ir", "space_group": "Cmmm", "property": "optical response and colour of a metal", "method": {"name": "r²SCAN", "program": "dft", "known_error": "In our tests on 21 metals, its reflectance near 633 nm missed the measured one by 4 percentage points in the median, but by 19 to 28 in copper, TiN and AuAl₂, and in an earlier test by 38 in VN."}, "notes": ["The spectrum is that of independent particles, without local fields or spin–orbit coupling. The free electrons' damping isn't calculated, but taken as 0.1 eV. The transitions between bands are smeared by 0.1 eV, and their lifetimes, which would smooth peaks and dips, are left out.", "A reflectance is a flat surface's at normal incidence, and the colour is that of its mirror reflection in daylight. They and ε are means over polarisations. The film is free-standing and has that mean ε, and the sunlight is AM1.5G. The sphere is far smaller than the wavelength, and a value for a range is a mean over photon energy.", "These are the figures of the magnetic order that is given, and can change much with that order. The plasma energy and colour can be far off if the moments are false.", "The lowest plasmon is taken as the first energy at which ε₁ rises through zero with an ε₂ under 2, or under 5 if that zero is sharp. The strongest peak of energy loss can lie far higher. Over 8 eV ε₁ often grazes zero, so the plasmon can be many eV wide, and another zero could have counted. Its energy hasn't been tested against measurement.", "The remaining notes are on the crystal's structure and ground state.", "A non-collinear magnetic order, of which none was calculated, may be lower.", "r²SCAN can give a metal moments that are too large, or that the real one lacks, and can choose the wrong order.", "r²SCAN's large moments on Mn made several metals' volumes over 5% too large in our tests."], "caution": "The crystal's structure or ground state is in some doubt; see the notes after the results.", "values": {"unscreened_plasma_energy_of_free_electrons_eV": 3.36, "least_unscreened_plasma_energy_over_polarisations_eV": 2.36, "polarisation_of_plasmon_and_onset": "along c", "lowest_plasmon_eV": 12.8, "interband_onset_eV": null, "reflectance_percent": {"450 nm": 54, "550 nm": 55, "633 nm": 55, "650 nm": 55}, "permittivity_at_633_nm": {"ε1": 8.3, "ε2": 27}, "interband_ε2": {"0.5 eV": 29, "0.75 eV": 26, "1 eV": 26, "1.25 eV": 28, "1.5 eV": 27, "2 eV": 27, "3 eV": 20, "5 eV": 8.2}, "colour_CIELAB": {"L*": 79, "a*": -1, "b*": 1, "C*": 1}, "sunlight_absorbed_by_an_opaque_piece_percent": 45, "daylight_through_a_10_nm_film_percent": 17, "width_of_hyperbolic_range_eV": 0.0, "absorption_of_a_small_sphere_in_water_um2_per_um3": {"400 to 700 nm": 10, "700 to 1350 nm": 3.9}, "mean_interband_ε2_from_800_to_2500_nm": 27}, "structure": {"cell": {"a": 3.823, "b": 11.395, "c": 3.871}, "sites": [["Mn", "2a", 0, 0, 0], ["Mn", "4i", 0, 0.3381, 0], ["Mn", "4j", 0, 0.1643, 0.5], ["Ir", "2c", 0.5, 0, 0.5]], "relaxed_in": "r²SCAN", "starting_structure": "a calculated one from the Alexandria database"}, "ground_state": {"method": "r²SCAN", "program": "dft", "energy_above_hull_meV_per_atom": 12, "magnetic_order": "ferrimagnetic", "kind_of_order_is_decided_in_this_method": false}, "notes_on_the_results": {"notes": ["The free electrons' plasma energy is 3.36 eV (3.5 along a, 2.4 along b and 4.0 along c). The plasmon is given for light polarised along c, where the crystal conducts best. That polarisation's ε₁ first rises through zero at 0.70 eV, but with an ε₂ of 21 that is too damped to count as a plasmon. The lowest zero that is sharp, or has little loss, is the plasmon at 12.80 eV.", "For light polarised along c, the ε₂ of the transitions between bands is already over 1 at 0.3 eV, the lowest energy that is looked at, so no onset is given. A clear window, in which it stays under 1 just above the plasmon, is looked for only where the plasmon lies under 5 eV.", "At 633 nm, depending on the polarisation, it reflects 52% along a, 58% along b and 54% along c, a contrast of 5 points by the unrounded values.", "The absorption of a small sphere of it in water has no strong, clear peak between 0.5 and 5 eV, but rises to 65 μm² per μm³ by 5 eV. The sphere's plasmon needs ε₁ near −3.5 and a small ε₂.", "From 2.22 eV to 3.11 eV, ε₁ is negative for one polarisation and positive for another, and that is the widest of several such stretches. But to count as hyperbolic it has to be larger in size than ε₂ in both, and no such range is 0.05 eV wide. Within that stretch it comes nearest at 2.48 eV, where ε is 3.8 + 21i along a, −3.8 + 22i along b and 6.4 + 26i along c.", "The remaining notes are on the crystal's structure and ground state.", "The magnetic order is undecided, since the lowest states are too close to rank with confidence."]}, "run_times": {"this_property": ["r²SCAN single point with independent-particle optics (6 atoms, 972 k-points, 57 empty bands, spin-polarised): 30 min on 4 vCPUs (AMD EPYC)."]}}